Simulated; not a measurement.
{"formula": "CaCu2Ge2", "space_group": "I4/mmm", "property": "surface energy and work function", "of": {"face": "(0 0 1)", "termination": "half a plane of Ca, with Ge at 1.24 Å beneath it as cut"}, "method": {"name": "r²SCAN on a slab", "program": "dft", "known_error": "In our r²SCAN tests, work functions were 0.2 eV too low on average and up to 0.7 (37 faces of 16 crystals), and five elements' mean surface energies within 21% of measurement; compounds' are untested."}, "notes": ["The surface stress is rough: in our test on one face of a metal, it went from 0.8 to 1.9 N/m with the mesh and the thickness.", "The cut leaves half of one plane on each side, and a face that ends in a whole plane can have very different values.", "The cut breaks 23.6 Ca–Cu (3.27 Å), 23.6 Ca–Ge (3.16 Å) and 5.9 Ge–Ge (2.49 Å) bonds per nm², for the two new faces together.", "The slab is bare and stoichiometric. A learned potential (PET-OMat) chose its cut and starting positions, from which r²SCAN relaxed it. A reconstruction may have been missed, and no other thickness was tried."], "values": {"surface_energy_J_per_m2": 1.3, "work_function_eV": 2.88, "tensile_surface_stress_averaged_over_directions_N_per_m": 0.4, "outer_atoms_move_out_from_slab_middle_A": {"Ca": -0.37}}, "structure": {"cell": {"a": 4.114, "c": 10.178}, "sites": [["Ca", "2a", 0, 0, 0], ["Cu", "4d", 0, 0.5, 0.25], ["Ge", "4e", 0, 0, 0.3779]], "relaxed_in": "r²SCAN", "starting_structure": "a calculated one from the Materials Project", "slab": {"atoms": 30, "thickness_A": 15.3, "surface_cell": {"a": 4.11, "b": 8.23, "gamma": 90.0}}}, "ground_state": {"method": "r²SCAN", "program": "dft", "energy_above_hull_meV_per_atom": 0, "magnetic_order": "none"}, "notes_on_the_results": {"notes": ["Another cut of this face gives 1.23 J/m², as the mean of its two sides."]}, "run_times": {"this_property": ["The learned potential PET-OMat, first guess at the structure, which DFT may not use (5 atoms): 8 s on 4 vCPUs (AMD EPYC).", "The learned potential PET-OMat, screening and relaxations of candidate slabs, 3 runs (at most 112 atoms): from 45 s (1 face) to 2.6 min (13 faces) on 16 vCPUs, summing to 4.3 min.", "r²SCAN relaxation in a fixed cell, 5 runs (cell with vacuum): from 38 s to 63 s (both of those: 30 atoms, 45 k-points, 4 steps) on 16 vCPUs (AMD EPYC), summing to 4.5 min.", "r²SCAN single point, 8 runs: from 24 s (10 atoms, 1,190 k-points) to 1.8 min (30 atoms, 98 k-points, cell with vacuum) on 16 vCPUs (AMD EPYC), summing to 8.2 min.", "r²SCAN single point, 2 runs (5 atoms): 45 s (3,332 k-points) and 60 s (2,450 k-points) on 4 vCPUs (AMD EPYC).", "Together these used 4.6 vCPU-hours.", "These runs were for 5 cuts of its faces together."]}}